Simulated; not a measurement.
{"formula": "CsGd3CCl6", "space_group": "C2/m", "property": "relaxed structure and formation energy", "method": {"name": "r²SCAN+rVV10", "program": "dft"}, "notes": ["A learned potential took the relaxation's first steps, and DFT finished it. No distortion of lower symmetry was looked for, except any that an order of spins or orbitals brings, so the crystal may be unstable against one.", "The hull is built from a list of measured and predicted phases of these elements, in the same method. Most of those were relaxed by a learned potential and then loosely by DFT, which in a few left the potential's cell as it was.", "A label such as Gd1 counts that element's sites, in the structure's order.", "r²SCAN+rVV10 can choose the wrong magnetic order, or give one to a crystal that really has none."], "caution": "Some of these results are doubtful; see the notes after them.", "structure": {"cell": {"a": 8.298, "b": 16.56, "c": 8.479, "beta": 91.87}, "sites": [["Cs", "4g", 0, 0.1585, 0], ["Gd", "4h", 0, 0.3234, 0.5], ["Gd", "4i", 0.2296, 0, 0.585], ["Gd", "4i", 0.4138, 0, 0.2302], ["C", "4h", 0, 0.457, 0.5], ["Cl", "4i", 0.0915, 0, 0.2878], ["Cl", "4i", 0.2895, 0, 0.9055], ["Cl", "8j", 0.1079, 0.3357, 0.8135], ["Cl", "8j", 0.1853, 0.1661, 0.604]], "relaxed_in": "r²SCAN+rVV10", "before_relaxation": {"source": "a guess, made by putting other elements into another crystal's structure, and relaxing or resizing it with learned potentials", "space_group": "P-1", "cell": {"a": 8.502, "b": 8.504, "c": 9.19, "alpha": 68.92, "beta": 87.06, "gamma": 89.28}, "sites": [["Cs", "2i", 0.0122, 0.149, 0.1696], ["Gd", "2i", 0.2333, 0.592, 0.4983], ["Gd", "2i", 0.412, 0.2334, 0.5025], ["Gd", "2i", 0.4819, 0.364, 0.8371], ["C", "2i", 0.4963, 0.467, 0.5832], ["Cl", "2i", 0.0931, 0.2988, 0.4968], ["Cl", "2i", 0.1735, 0.4849, 0.8216], ["Cl", "2i", 0.2099, 0.7449, 0.1728], ["Cl", "2i", 0.2947, 0.9127, 0.4982], ["Cl", "2i", 0.3672, 0.0709, 0.8233], ["Cl", "2i", 0.4166, 0.3131, 0.1715]]}}, "values": {"formation_energy_eV_per_atom": -2.277, "energy_above_hull_meV_per_atom": 0, "cohesive_energy_eV_per_atom": 4.93, "band_gap_eV": 0.67, "gap_is_direct": false, "least_direct_gap_eV": 0.71, "density_g_per_cm3": 4.73, "volume_Å3_per_atom": 26.46, "magnetic_order": "antiferromagnetic", "kind_of_order_is_decided_in_this_method": false, "net_moment_μB_per_formula_unit": 0.0, "dimensions_of_bonding": 3, "is_polar": false, "nearest_neighbours_Å": {"C–C": 1.43, "Gd–C": 2.21, "Gd–Cl": 2.73, "Cs–Cl": 3.46}, "neighbours": {"Cs": "10 Cl at 3.46 to 3.74 Å", "Gd1": "1 C at 2.21 Å and 6 Cl (2 at 2.78, 2 at 2.79 and 2 at 3.14 Å)", "Gd2 and Gd3": "2 C at 2.48 Å (33° apart), 5 Cl at 2.73 to 2.91 Å and 1 Gd at 3.30 Å", "C": "1 C at 1.43 Å and 5 Gd (1 at 2.21 and 4 at 2.48 Å)", "Cl1 and Cl2": "3 Gd at 2.73 to 2.91 Å and 2 Cs at 3.65 to 3.66 Å", "Cl3": "2 Gd at 2.75 and 2.78 Å (86° apart) and 2 Cs at 3.46 and 3.57 Å", "Cl4": "3 Gd (1 at 2.78, 1 at 2.79 and 1 at 3.14 Å, the nearest two 85° apart) and 1 Cs at 3.74 Å"}, "lowest_mixture_of_other_formulas": [{"formula": "Gd6C3Cl5", "space_group": "C2/m", "share_of_atoms": 0.294, "formation_energy_eV_per_atom": -1.663}, {"formula": "Cs2GdCl5", "space_group": "Pnma", "share_of_atoms": 0.28, "formation_energy_eV_per_atom": -2.577, "structure_is_from": "the Materials Project"}, {"formula": "Gd10C4Cl17", "space_group": "P-1", "share_of_atoms": 0.217, "formation_energy_eV_per_atom": -2.179, "structure_is_from": "OQMD"}, {"formula": "CsGd2Cl7", "space_group": "Pnma", "share_of_atoms": 0.21, "formation_energy_eV_per_atom": -2.668, "structure_is_from": "the Materials Project"}], "energy_above_that_mixture_meV_per_atom": -36}, "notes_on_the_results": {"notes": ["The crystal's relaxation moved far from the starting structure.", "The crystal's relaxation began in space group P-1 with 22 atoms in the primitive cell, and ended within 0.03 Å of the higher symmetry of space group C2/m.", "Through its 1 C and 6 Cl, Gd1 shares edges with 6 Gd, and corners with 2 Gd. Through its 2 C and 5 Cl, Gd2 shares faces with 2 Gd, edges with 4 Gd, and corners with 4 Gd. Through its 2 C and 5 Cl, Gd3 shares faces with 2 Gd, edges with 4 Gd, and corners with 2 Gd. That count leaves out Cs.", "The formation energy is relative to bcc Cs, ferromagnetic hcp Gd, graphite and Cl₂ molecules.", "No other structure of this formula was found to lie lower.", "The magnetic order is undecided, since the lowest states are too close to rank with confidence.", "The band gap is indirect, from the zone-boundary point k = (0.5, 0.5, −0.5) to Γ. The least direct gap lies at the zone-boundary point k = (0.5, 0.5, −0.5). Here k is in the reciprocal axes of the conventional cell.", "At its size, the gap in r²SCAN+rVV10 is typically 20 to 40% too narrow, by our tests, and can be under half the real one."], "on_the_method": {"known_error": "On compounds with a large volume per atom in our tests, it missed measured formation enthalpies by 0.06 eV per atom and volumes by 1.7% on average. Its competing phases and elements may have used any of our builds. Put on one zero, their energies agreed within 0.13 meV per atom in nine of ten, but about one magnetic run in fifty ended in another state."}}, "run_times": {"relaxation_and_ground_state": ["The learned potential PET-OMat, first guess at the structure, which DFT may not use (22 atoms): 9 s on 4 vCPUs (Intel Xeon).", "r²SCAN+rVV10 single point, 54 runs (spin-polarised): from 25 s (22 atoms, 48 k-points, light settings) to 2.1 min (22 atoms, 96 k-points) on 16 vCPUs (Intel Xeon), summing to 45 min.", "r²SCAN+rVV10 relaxation, 10 runs (spin-polarised): from 60 s (22 atoms, 36 k-points, 2 steps) to 4.3 min (22 atoms, 36 k-points, 8 steps) on 16 vCPUs (Intel Xeon), summing to 20 min.", "r²SCAN+rVV10 single point with band energies, 3 runs (22 atoms, 72 k-points, spin-polarised): from 92 s (bands at 30 k-points) to 3.3 min (bands at 154 k-points) on 16 vCPUs (Intel Xeon), summing to 6.7 min.", "Together these used 19 vCPU-hours."]}}